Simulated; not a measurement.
{"formula": "Sc6PdAu5", "space_group": "Cmmm", "property": "Bader charges", "method": {"name": "r²SCAN, with Bader's analysis of the density", "program": "our DFT code", "known_error": "In our tests on over 100 crystals, our DFT code's and VASP's mean charges of an element differed by 0.01 e in the median, and by about 0.3 e at most, in perchlorates, where our DFT code's match a calculation with all the electrons."}, "notes": ["Sites are numbered by element in the order of the structure's list, and are given only where an element's atoms differ by 0.05 e or more.", "A Bader charge is not an oxidation state: in a salt it's usually smaller, and in an alloy it also counts how the atoms share the space.", "Our own script averages the atoms' charges, and gives any maximum of the density on a bond between two like atoms of a non-metal or metalloid to those atoms.", "Electrons between the atoms, as in an electride, count as an atom's unless the density has a maximum there.", "The values leave out spin–orbit coupling."], "values": {"mean_charges_e": {"Sc": 1.65, "Pd": -1.44, "Au": -1.69}, "charges_of_unlike_sites_e": {"Au1": -1.73, "Au2": -1.75, "Au3": -1.62}, "mean_basin_volumes_Å3": {"Sc": 11.0, "Pd": 24.7, "Au": 27.9}}, "structure": {"cell": {"a": 4.749, "b": 14.312, "c": 6.763}, "sites": [["Sc", "4k", 0, 0, 0.2507], ["Sc", "8n", 0, 0.3342, 0.2462], ["Pd", "2b", 0.5, 0, 0], ["Au", "2c", 0.5, 0, 0.5], ["Au", "4i", 0, 0.1575, 0], ["Au", "4j", 0, 0.1713, 0.5]], "relaxed_in": "r²SCAN", "starting_structure": "a calculated one from the Alexandria database"}, "ground_state": {"method": "r²SCAN", "program": "our DFT code", "energy_above_hull_meV_per_atom": 5, "magnetic_order": "none"}, "run_times": {"this_property": ["Our DFT code, r²SCAN single point with Bader charges (12 atoms, 384 k-points): 49 s on 4 vCPUs (AMD EPYC)."]}}